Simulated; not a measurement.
{"formula": "NdMn2", "space_group": "Ama2", "property": "orbital make-up of the electronic states", "method": {"name": "r²SCAN, with Löwdin's projections of the states", "program": "our DFT code", "known_error": "In our tests on 61 crystals, our DFT code and VASP agreed within 0.05 eV on a centre and 1 point on a share nine times in ten, but another choice of orbitals often changes a share by 10 to 60% of itself, and typically moves a centre by 0.1 eV, or by 0.3 for an early metal's d and 0.7 for a metal's p."}, "notes": ["Our DFT code projects the states on free atoms' orbitals, made orthogonal by Löwdin's method, and our own script averages over energy, so counts and shares are approximate.", "A shell's centre is the mean energy of the middle 80% of its filled states, over all its element's atoms, and its marks are the means around their 10% and 90% points. Its count includes its share of the bonds, so a formally empty shell has one too.", "Energies are from the Fermi level, and states are counted down to −12 eV, or −17 for Nd 5d. A shell may have gaps between its marks, so its centre is a mean and needn't be a level. Weight in a distant band can pull a mark far out, and the centre too.", "Densities of states are of both spins, and are converged to about 5%, except beside narrow peaks and in dips. Those at the Fermi level are averaged over about 0.1 eV, so beside a steep edge they take in its tail.", "The rest of the states lies in shells that aren't named, such as most elements' outer s, or in no orbital, as between the atoms. Most metals' empty p shells aren't projected on, so their neighbours' counts and shares take in part of that weight.", "The d shell of Nd is wide enough to take in part of the neighbours' states, so its weight in the filled states and at the Fermi level can be too high.", "The remaining notes are on the crystal's structure and ground state.", "Nd is calculated as trivalent, with its 4f electrons held in the core, so their moment and levels are left out. Its PAW file is pslibrary's, regenerated with an added f projector that was set by agreement with VASP.", "A non-collinear magnetic order, of which none was calculated, may be lower.", "r²SCAN can give a metal moments that are too large, or that the real one lacks, and can choose the wrong order.", "r²SCAN's large moments on Mn made several metals' volumes over 5% too large in our tests."], "values": {"filled_shells": {"Nd 5d": {"electrons_per_atom": 2.7, "centre_eV": -1.55, "lower_mark_eV": -4.0, "upper_mark_eV": -0.3}, "Mn 3d": {"electrons_per_atom": 5.5, "centre_eV": -3.31, "lower_mark_eV": -4.0, "upper_mark_eV": -1.3}}, "states_at_the_fermi_level_per_eV_per_atom": 0.65, "mean_states_per_eV_per_atom_in_ranges_from_the_fermi_level": {"−1.5 to 0 eV": 0.86, "−0.3 to 0 eV": 0.84, "0 to 0.3 eV": 0.79, "0 to 1.5 eV": 1.25}, "shares_at_the_fermi_level_percent": {"Nd 5d": 39, "Mn 3d": 37, "the rest": 24}, "states_at_the_fermi_level_per_eV_per_atom_of_its_element": {"Nd 5d": 0.75, "Mn 3d": 0.36}}, "structure": {"cell": {"a": 9.216, "b": 9.958, "c": 5.584}, "sites": [["Nd", "8c", 0.0644, 0.1668, 0], ["Mn", "4a", 0, 0, 0.4923], ["Mn", "4b", 0.25, 0.1602, 0.5088], ["Mn", "4b", 0.25, 0.4146, 0.2686], ["Mn", "4b", 0.25, 0.4175, 0.7683]], "relaxed_in": "r²SCAN", "starting_structure": "a calculated one from the Materials Project"}, "ground_state": {"method": "r²SCAN", "program": "our DFT code", "energy_above_hull_meV_per_atom": 27, "magnetic_order_without_4f_moments": "ferrimagnetic", "kind_of_order_is_decided_in_this_method": false}, "notes_on_the_results": {"notes": ["Within 1.5 eV of the Fermi level the density of states, per eV and atom and averaged over about 0.1 eV, is highest (1.70) at +1.00 eV. Within 1.5 eV of the Fermi level it is lowest (0.48) at the lower end of that range.", "The remaining notes are on the crystal's structure and ground state.", "The crystal's relaxation began in space group Cmcm with 12 atoms in the primitive cell, and didn't keep that symmetry."]}, "run_times": {"this_property": ["Our DFT code, r²SCAN single point with density of states (12 atoms, 196 k-points, 1,274-point k-mesh for the density of states, spin-polarised): 7.8 min on 16 vCPUs (Intel Xeon)."]}}